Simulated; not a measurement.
{"formula": "ThFe4Al8", "space_group": "I4/mmm", "property": "altermagnetism and spin splitting", "method": {"name": "r²SCAN", "program": "The DFT code and BoltzTraP2 26.3.1", "known_error": "Its classing of a given order agreed with a second analysis for all 137 antiferromagnets in our tests, and r²SCAN overstated the largest splitting by 40% in the one metal that we set against photoemission (Yang et al., arXiv:2405.12575)."}, "notes": ["A mean splitting is over a k-mesh with points where symmetry allows no splitting, which in our tests made it typically 5% too low, and can hide most of a small one.", "The remaining notes are on the crystal's structure and ground state.", "r²SCAN can give a metal moments that are too large, or that the real one lacks, and can choose the wrong order."], "values": {"is_altermagnet": true, "largest_spin_moment_within_a_sphere_μB": 2.13, "wave_type": "d", "mean_splitting_in_the_top_1_eV_of_filled_states_eV": 0.077, "mean_splitting_in_the_bottom_1_eV_of_empty_states_eV": 0.12, "largest_splitting_in_those_filled_states_eV": 0.575, "largest_spin_polarisation_of_a_current_percent": 17, "is_clearly_below_other_sorts_of_order": false, "best_other_order_less_best_altermagnet_meV_per_magnetic_atom": 2.8}, "measured": ["Measured: ordered moment 1 μB (powder, for Fe, 1.5 K, neutron diffraction)."], "structure": {"cell": {"a": 8.841, "c": 5.008}, "sites": [["Th", "2a", 0, 0, 0], ["Fe", "8f", 0.25, 0.25, 0.25], ["Al", "8i", 0.3477, 0, 0], ["Al", "8j", 0.275, 0.5, 0]], "relaxed_in": "r²SCAN", "starting_structure": "a calculated one from the Materials Project"}, "ground_state": {"method": "r²SCAN", "program": "dft", "energy_above_hull_meV_per_atom": 0, "magnetic_order": "antiferromagnetic"}, "notes_on_the_results": {"notes": ["In the calculated order, spins are parallel out to 2.50 Å, and opposed in all of the Fe–Fe pairs at 4.42 Å and in none at 5.01 Å. The real crystal's pattern can be another.", "It is an altermagnet, of d-wave type. No translation or inversion takes one spin's atoms to the other's, but a fourfold rotation does. So the two spins' bands are split, with a sign that changes across two surfaces through Γ. Of the orders that were searched, the best that isn't an altermagnet lies within 4 meV per Fe of it, which is too close to rank. That compares the best order of each sort on the structure and k-points of the search's rougher runs, and so leaves out what each gains by relaxing. An order that alternates from cell to cell is no altermagnet. For each of the 3 distinct ways to double the cell, the one that is most like this order was also run, with no atom moved from this order's own relaxed structure. The lowest of those, which alternates across the (100) planes, lies 4.8 meV per Fe higher. The energy that is given for the best other order counts the lowest of the doubled cells too.", "The splittings leave out spin–orbit coupling, and are between each band and the same band of the other spin at its k-point. The largest splitting found in the top 1 eV of the filled states is 0.58 eV, between −1.56 and −0.99 eV from the Fermi level, at a point near k = (0.33, 0.33, 0). Bands are paired in order of energy, which understates a splitting where they cross. By BoltzTraP2, at 300 K and with one relaxation time for both spins, a current is polarised by up to 17%, one way along [1 1 0] and the other way along [1 −1 0]. Here k is in the reciprocal axes of the conventional cell."]}, "run_times": {"this_property": ["BoltzTraP2, band interpolation and Boltzmann transport for one spin (13 atoms, 7 bands, 200 irreducible k-points): 3 s on 16 vCPUs (Intel Xeon).", "r²SCAN single point, 4 runs (spin-polarised): from 10 s (13 atoms, 256 k-points) to 44 s (26 atoms, 128 k-points) on 16 vCPUs (AMD EPYC), summing to 1.9 min.", "Together these used 32 vCPU-minutes."]}}